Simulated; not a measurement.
{"formula": "Tl3YSc2Te6", "space_group": "C2/m", "property": "spin–orbit splittings at the band edges", "method": {"name": "r²SCAN with spin–orbit coupling", "program": "dft", "known_error": "In our tests on 11 semiconductors with no atom heavier than tellurium, r²SCAN's split-off energies were typically 5% under the measured ones (in Carrier and Wei, arXiv:cond-mat/0403409), while its gaps are usually too narrow, and its spin splittings have had only one test against measurement (Sakano et al., arXiv:1205.3005)."}, "notes": ["The bands, and so the gap, were made self-consistent with spin–orbit coupling, with no atom moved.", "The crystal has an inversion, which with time reversal keeps every level twofold, so no band's spins are split.", "Coordinates of k are in the reciprocal axes of the conventional cell.", "The remaining notes are on the crystal's structure and ground state.", "The ground state's two gaps alone don't show whether spin–orbit coupling has inverted the bands.", "With spin–orbit coupling a gap in r²SCAN+rVV10 is usually too narrow, unless the bands are inverted, so it needn't be nearer the real one than the gap without."], "caution": "Some of these results are doubtful; see the notes after them.", "structure": {"cell": {"a": 7.435, "b": 12.866, "c": 8.428, "beta": 107.08}, "sites": [["Tl", "2a", 0, 0, 0], ["Tl", "4g", 0, 0.3385, 0], ["Y", "2d", 0, 0.5, 0.5], ["Sc", "4h", 0, 0.1674, 0.5], ["Te", "4i", 0.2228, 0, 0.7053], ["Te", "8j", 0.2425, 0.3274, 0.7097]], "relaxed_in": "r²SCAN+rVV10", "starting_structure": "a calculated one from the Alexandria database"}, "values": {"r²SCAN_gap_without_the_coupling_eV": 0.39, "r²SCAN_gap_with_the_coupling_eV": 0.26, "valence_top_at": "zone-boundary point k = (0, 0, 0.5)", "conduction_bottom_at": "zone-boundary point k = (0, 1, 0.5)", "valence_spin_splitting_meV": 0, "valence_spin_splitting_coefficient_α_eV_Å": 0, "conduction_spin_splitting_meV": 0, "conduction_spin_splitting_coefficient_α_eV_Å": 0}, "ground_state": {"method": "r²SCAN+rVV10", "program": "dft", "energy_above_hull_meV_per_atom": 5, "magnetic_order": "none"}, "notes_on_the_results": {"notes": ["In so narrow a gap the coupling may have inverted the bands, which this calculation doesn't check.", "Without the coupling, the valence edge at the zone-boundary point k = (0, 0, 0.5) has three levels within 1.01 eV. With it, the second pair of levels there lies 841 meV lower than the first, and the third 1.56 eV lower. The closest fit to one threefold level has a split-off energy of 896 meV. That doesn't count as a value, since levels so far apart may be unrelated, and fit by chance.", "Without the coupling, the conduction edge isn't a threefold level that lies clear of the other bands, so it gets no split-off energy.", "The remaining notes are on the crystal's structure and ground state.", "In r²SCAN+rVV10, a gap as narrow as this crystal's is often half the real one, or less."]}, "run_times": {"this_property": ["r²SCAN single point, 2 runs (12 atoms): 13 s (3×3×3 k-mesh) and 33 s (100 k-points) on 4 vCPUs (Intel Xeon).", "r²SCAN single point with band energies, 3 runs (12 atoms, 63 k-points): from 10 s (bands at 37 k-points) to 30 s (bands at 119 k-points) on 16 vCPUs (Intel Xeon), summing to 61 s.", "r²SCAN single point with band energies (12 atoms, 63 k-points, bands at 10 k-points): 27 s on 4 vCPUs (Intel Xeon).", "r²SCAN+SOC single point with band energies (12 atoms, 45 k-points, with a search for the band edges over many further k-points): 17 s on 16 vCPUs (AMD EPYC).", "Together these used 26 vCPU-minutes."]}}